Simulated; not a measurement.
{"title": "On β-ZrF₄(100) with one added ZrF₄ unit, one Zr atom takes 4 OiPr in exchange for the surface's halide", "sort": "ligand exchange", "process": "A model of a step in thermal atomic layer etching. Materials and reagents are varied systematically, so this pair needn't be a known or workable etch.", "surface": "β-ZrF₄(100) with one added ZrF₄ unit. The reacting atom is the added Zr. As prepared it has 6 F as neighbours, of which 2 F are terminal. But the starting surface here is a rebuilt form that a search found, 0.06 eV below the prepared one in r²SCAN+rVV10, in which the Zr atom has 6 F as neighbours.", "notation": "Each energy is that of its equation's right side less the left, so it's negative where energy is released. What isn't in square brackets is a gas. OiPr is isopropoxide.", "series": [{"series": "On fluorides and fluorinated surfaces, a metal atom takes 4 OiPr in exchange for the surface's halide", "what_changes": "the surface", "here": "β-ZrF₄(100) with one added ZrF₄ unit"}, {"series": "On β-ZrF₄(100) with one added ZrF₄ unit, one Zr atom takes 4 of an anionic ligand in exchange for the surface's halide", "what_changes": "the ligand", "here": "OiPr"}, {"series": "On β-ZrF₄(100) with one added ZrF₄ unit, one Zr atom takes one OiPr after another", "what_changes": "their number", "here": 4}, {"series": "On fluorides and fluorinated surfaces, a metal atom takes as many OiPr as its valence", "what_changes": "the surface", "here": "β-ZrF₄(100) with one added ZrF₄ unit"}], "method": {"slab": "The slab was cut from the crystal, at r²SCAN+rVV10's lattice, as a stoichiometric and nonpolar one whose ending the learned potential PET-MAD chose. Both its sides were relaxed in r²SCAN+rVV10 before its lowest atoms were held. One formula unit was then put on top, in the lowest place that the potential found, as a model of a rough surface. A search with that potential then led to a lower form of its top, which DFT confirmed and relaxed. For this record DFT relaxed all but the 54 held atoms of the slab's 165 (Zr₃₃F₁₃₂), in a periodic cell of 12.59 by 12.59 Å at 75° (1.54 nm²) that is 35 Å high.", "dft": "Plane-wave PAW DFT in our DFT code, with a cutoff of 570 eV (around which the plane waves fade out), the Γ point alone, Gaussian smearing of 0.02 eV and a dipole correction. Each gas is one molecule in a box, at the same cutoff. Structures were converged on r²SCAN+rVV10's own forces, to 0.03 eV/Å unless a doubt says otherwise, by our optimiser, in which a learned potential only chooses the next point. Each energy is then a single point with a search for lower electronic states, magnetic ones included. The values in HSE06-D3(BJ), rev-vdW-DF2, RPBE and ωB97M-V are such single points on r²SCAN+rVV10's structures, and not those methods' own minima or saddles. RPBE has no dispersion term, so can put a state that dispersion binds, as it does a large adsorbed molecule, far too high.", "search": "Each changed surface was searched with the potential PET-MAD-S 1.6, learned from r²SCAN without spin, with D3(BJ) added, in 432 to 480 relaxations from random starts, short hot dynamics, ligands placed anew and hops of anions. Only forms in which every ligand is whole and bonded to the reacting atom, and no other metal atom has moved by over 1.6 Å, were counted. Those counts include a deeper search, from new starts and with more moves of anions, for the surface with 3 OiPr on its Zr atom and 3 F fewer, the surface with 4 OiPr on its Zr atom and 4 F fewer and the surface without its Zr atom and 4 F. The vacancy was also searched without the limit on moves, which gained 0.1 eV at most. More starts were then made from these states' forms and their relatives' (with other ligands, or more or fewer, on this slab or a like one), and most were first relaxed and ranked with a second learned potential. Such a start led DFT to the given form of [the starting surface], [the surface with 3 OiPr on its Zr atom and 3 F fewer] and [the surface with 4 OiPr on its Zr atom and 4 F fewer]. This record's counts and times leave out that ranking, and the starts that weren't kept. Molecules' shapes and spins were searched with the learned potential OrbMol-v2. DFT relaxed the lowest one or few of each, and its own lowest is given. A lower form may exist.", "crystal": "The bulk crystal is ZrF₄ in the space group C2/c, relaxed in r²SCAN+rVV10, with a 3×3×4 mesh of k-points."}, "known_errors": ["This sort missed our check against the temperatures at which chlorosilanes and TiCl₄ begin to etch fluoride powders, which tests only an order. Over 17 cases, the energy of an atom's whole removal from one flat face in r²SCAN+rVV10 put 28 of 38 like pairs (74%) in the measured order, where the mark was 75% and chance gives 50%. Those cases rest on seven slabs, and no other ligand or sort of surface was tested.", "A search with twice the effort and another seed led DFT to a form of one of the changed surfaces over 0.1 eV lower in 11 of 46 repeated cases (by up to 1.33 eV). Those repeats were made without any deeper search. On halides, slabs with 1.5 to 2.1 times the atoms changed 12 cases' energies by 0.076 eV on average (2.1% of their mean size), and by at most 0.22. VASP, on the same structures and where it found the same total moments, changed 26 cases' energies by 0.035 eV on average (1.3% of their mean size), and by at most 0.18. A finer k-mesh changed 24 cases' energies by 0.007 eV on average (0.2% of their mean size), and by at most 0.08.", "With two or more ligands on the atom, one search alone can miss a far lower form. ", "Molecules and crystals passed our check of the changes between like cases, against measured or tabulated enthalpies, which include the vibrations that these energies lack. r²SCAN+rVV10's mean errors, with their shares of the enthalpies' mean size, were 0.17 eV (5%) for 19 sublimations of halides, 0.10 eV (9%) for 13 gaseous dimers and adducts, 0.31 eV (33%) for 9 gas reactions that each exchange two to four F for Cl (half of it from InF₃ alone) and 0.33 eV (35%) for 4 reactions that form gaseous acetylacetonates. In the first two groups its values mostly lie above the enthalpies. On r²SCAN+rVV10's structures the four shares were 4, 8, 50 and 52% in HSE06-D3(BJ); 11, 10, 39 and 46% in rev-vdW-DF2; 43, 42, 41 and 53% in RPBE; 4, 5, 35 and 24% in ωB97M-V.", "Energies are electronic ones, extrapolated to no smearing, with no zero-point, thermal or entropy terms and no spin–orbit coupling. They hold for this slab and coverage, and the slab's size wasn't varied for this case.", "These are differences between minima. No barrier was calculated, nor any decomposition of the ligands, and each gas is the one written molecule, though some would condense or form larger ones."], "values": [{"quantity": "energy to take up the last ligand from its acid", "definition": "[the surface with 3 OiPr on its Zr atom and 3 F fewer] + iPrOH → [the surface with 4 OiPr on its Zr atom and 4 F fewer] + HF", "eV": {"r²SCAN+rVV10": 0.3, "HSE06-D3(BJ)": 0.22, "rev-vdW-DF2": 0.28, "RPBE": 0.78, "ωB97M-V": 0.22}, "agreement": "The 4 methods with dispersion agree on the sign, and span 0.08 eV, or 27% of r²SCAN+rVV10's value. RPBE, without dispersion, has the same sign as r²SCAN+rVV10."}, {"quantity": "energy for the atom to leave with its ligands", "definition": "[the surface with 4 OiPr on its Zr atom and 4 F fewer] → [the surface without its Zr atom and 4 F] + Zr(OiPr)₄", "eV": {"r²SCAN+rVV10": 3.55, "HSE06-D3(BJ)": 3.07, "rev-vdW-DF2": 2.72, "RPBE": -0.66, "ωB97M-V": 3.58}, "agreement": "The 4 methods with dispersion agree on the sign, and span 0.86 eV, or 24% of r²SCAN+rVV10's value. RPBE, without dispersion, has the opposite sign to r²SCAN+rVV10."}, {"quantity": "energy for the atom to leave as its plain halide", "definition": "[the starting surface] → [the surface without its Zr atom and 4 F] + ZrF₄", "eV": {"r²SCAN+rVV10": 2.1, "HSE06-D3(BJ)": 1.54, "rev-vdW-DF2": 1.21, "RPBE": -0.87, "ωB97M-V": 2.12}, "agreement": "The 4 methods with dispersion agree on the sign, and span 0.91 eV, or 43% of r²SCAN+rVV10's value. RPBE, without dispersion, has the opposite sign to r²SCAN+rVV10."}, {"quantity": "energy of the whole removal from this site", "definition": "[the starting surface] + 4 iPrOH → [the surface without its Zr atom and 4 F] + Zr(OiPr)₄ + 4 HF", "eV": {"r²SCAN+rVV10": 3.94, "HSE06-D3(BJ)": 3.1, "rev-vdW-DF2": 2.92, "RPBE": 1.35, "ωB97M-V": 3.83}, "agreement": "The 4 methods with dispersion agree on the sign, and span 1.02 eV, or 26% of r²SCAN+rVV10's value. RPBE, without dispersion, has the same sign as r²SCAN+rVV10."}, {"quantity": "energy of the whole removal from the bulk crystal", "definition": "[one Zr atom's share of the bulk crystal] + 4 iPrOH → Zr(OiPr)₄ + 4 HF", "eV": {"r²SCAN+rVV10": 4.43, "HSE06-D3(BJ)": 3.85, "rev-vdW-DF2": 3.6, "RPBE": 2.59, "ωB97M-V": 4.33}, "agreement": "The 4 methods with dispersion agree on the sign, and span 0.83 eV, or 19% of r²SCAN+rVV10's value. RPBE, without dispersion, has the same sign as r²SCAN+rVV10."}], "notes": ["HSE06-D3(BJ), rev-vdW-DF2 and above all RPBE put the prepared surface below the rebuilt one, which shifts their values wherever only one side is rebuilt.", "With 3 OiPr, the Zr atom has moved 2.9 Å from its place in the rebuilt surface.", "In the search for the surface with 4 OiPr on its Zr atom and 4 F fewer, the learned potential met a form 0.24 eV below the given one, in which a ligand was no longer bonded to the reacting atom, and which DFT didn't calculate. That form was passed over, so the state may be metastable.", "With 4 OiPr, the Zr atom has moved 2.9 Å from its place in the rebuilt surface."], "states": {"about": "All of these are r²SCAN+rVV10's, unless a key names another method. An atom's number is its place in the cell, and a bonded neighbour is any atom within about 1.3 times the sum of the covalent radii. A slab's gap and edges are those of the whole thin slab at its k-points, surface states and underside included, so they aren't the material's own. Where a molecule has no bound empty level, its LUMO is a state of its box. The dipole is the whole cell's, and is positive where its positive end is on top. Numbers differ from state to state. Positions are those of the reacting atom, its ligands and their bonded neighbours, or of the atoms around a vacancy, with the vacuum along +z.", "each": [{"state": "the starting surface", "formula": "Zr₃₃F₁₃₂", "other_starts_relaxed_by_dft_lie_higher_by_eV": [0.06], "bonded_neighbours_Å": {"Zr161": "F164 1.88, F146 2.00, F165 2.04, F162 2.07, F141 2.07, F163 2.08"}, "bonds_that_tie_it_to_the_surface_Å": {"Zr161": [2.0, 2.04, 2.07, 2.07, 2.08]}, "bader_charges_e": {"Zr161": 2.88}, "gap_eV": {"r²SCAN+rVV10": 5.35, "HSE06-D3(BJ)": 6.89}, "band_edges_from_the_vacuum_eV": {"r²SCAN+rVV10": {"highest_filled": -10.2, "lowest_empty": -4.84}, "HSE06-D3(BJ)": {"highest_filled": -11.37, "lowest_empty": -4.48}}, "dipole_e_Å": 0.36, "positions_Å": "F141 9.02 8.54 17.37; F146 10.94 7.50 18.76; Zr161 9.47 8.69 19.39; F162 7.69 9.72 19.18; F163 10.50 10.39 18.79; F164 9.75 8.88 21.24; F165 8.31 7.00 19.41"}, {"state": "the surface with 3 OiPr on its Zr atom and 3 F fewer", "formula": "Zr₃₃C₉H₂₁O₃F₁₂₉", "other_starts_relaxed_by_dft_lie_higher_by_eV": [0.42, 0.42, 0.67, 0.97, 1.03, 1.06], "bonded_neighbours_Å": {"Zr160": "O163 1.88, O185 2.15, O174 2.15, F161 1.91, F148 2.21, F126 2.31"}, "bonds_that_tie_it_to_the_surface_Å": {"Zr160": [2.21, 2.31]}, "ligands'_bonds_to_metal_atoms_Å": ["OiPr: O163–Zr160 1.88", "OiPr: O174–Zr26 2.08, O174–Zr160 2.15", "OiPr: O185–Zr23 2.08, O185–Zr160 2.15"], "rise_from_its_starting_place_Å": 0.5, "bader_charges_e": {"Zr160": 2.7, "O163": -1.17, "O174": -1.2, "O185": -1.2, "sum over the ligands": -1.62}, "gap_eV": {"r²SCAN+rVV10": 3.44, "HSE06-D3(BJ)": 4.53}, "dipole_e_Å": 0.97}, {"state": "the surface with 4 OiPr on its Zr atom and 4 F fewer", "formula": "Zr₃₃C₁₂H₂₈O₄F₁₂₈", "other_starts_relaxed_by_dft_lie_higher_by_eV": [0.15, 0.31, 0.32, 0.38, 0.73], "bonded_neighbours_Å": {"Zr160": "O162 1.89, O195 1.90, O184 2.17, O173 2.19, F148 2.23, F126 2.34"}, "bonds_that_tie_it_to_the_surface_Å": {"Zr160": [2.23, 2.34]}, "ligands'_bonds_to_metal_atoms_Å": ["OiPr: O162–Zr160 1.89", "OiPr: O173–Zr26 2.07, O173–Zr160 2.19", "OiPr: O184–Zr23 2.08, O184–Zr160 2.17", "OiPr: O195–Zr160 1.90"], "rise_from_its_starting_place_Å": 0.54, "bader_charges_e": {"Zr160": 2.65, "O162": -1.19, "O173": -1.21, "O184": -1.2, "O195": -1.2, "sum over the ligands": -2.23}, "gap_eV": {"r²SCAN+rVV10": 3.12, "HSE06-D3(BJ)": 4.23}, "band_edges_from_the_vacuum_eV": {"r²SCAN+rVV10": {"highest_filled": -6.78, "lowest_empty": -3.66}, "HSE06-D3(BJ)": {"highest_filled": -7.55, "lowest_empty": -3.32}}, "dipole_e_Å": 1.37, "positions_Å": "Zr23 11.28 11.30 17.01; Zr26 12.38 7.17 17.05; F126 11.86 9.26 17.62; F148 14.06 10.21 18.89; Zr160 12.25 9.41 19.92; O162 10.61 8.76 20.64; C163 9.51 8.44 21.48; C164 9.26 6.94 21.48; C165 9.79 8.93 22.89; H166 8.64 8.96 21.06; H167 9.98 6.42 22.11; H168 9.32 6.54 20.47; H169 8.25 6.74 21.86; H170 10.67 8.40 23.29; H171 8.94 8.71 23.54; H172 9.99 10.00 22.93; O173 12.79 7.47 19.06; C174 13.54 6.56 19.96; C175 12.71 6.26 21.18; C176 14.88 7.21 20.26; H177 13.69 5.64 19.39; H178 11.76 5.81 20.89; H179 12.53 7.15 21.78; H180 13.26 5.54 21.79; H181 14.75 8.13 20.84; H182 15.42 7.47 19.35; H183 15.49 6.52 20.84; O184 11.39 11.22 19.09; C185 10.86 12.34 19.91; C186 11.93 12.79 20.88; C187 9.59 11.90 20.59; H188 10.66 13.15 19.22; H189 12.88 12.97 20.37; H190 12.08 12.06 21.68; H191 11.62 13.73 21.33; H192 9.80 11.17 21.36; H193 8.88 11.47 19.88; H194 9.11 12.77 21.05; O195 13.11 9.80 21.57; C196 13.58 10.15 22.87; C197 13.86 8.89 23.67; C198 14.80 11.04 22.75; H199 12.76 10.70 23.36; H200 14.66 8.31 23.20; H201 12.98 8.26 23.74; H202 14.18 9.16 24.67; H203 15.60 10.51 22.23; H204 15.14 11.33 23.74; H205 14.57 11.94 22.17"}, {"state": "iPrOH", "formula": "C₃H₈O", "bonded_neighbours_Å": {"H1": "O2 0.96"}, "bader_charges_e": {"H1": 0.55, "O2": -1.11}}, {"state": "HF", "formula": "HF", "bonded_neighbours_Å": {"H1": "F2 0.92"}, "bader_charges_e": {"H1": 0.72, "F2": -0.72}}, {"state": "the surface without its Zr atom and 4 F", "formula": "Zr₃₂F₁₂₈", "other_starts_relaxed_by_dft_lie_higher_by_eV": [0.28], "bonded_neighbours_Å": {"F141": "Zr21 1.88", "F160": "Zr23 1.87", "Zr21": "F141 1.88, F142 1.91, F114 2.12, F111 2.14, F127 2.17, F110 2.21, F128 2.25", "Zr30": "F147 1.87, F128 2.02, F117 2.04, F134 2.04, F139 2.05, F109 2.12", "Zr26": "F148 1.87, F118 2.07, F122 2.08, F120 2.08, F125 2.10, F126 2.15, F121 2.20", "Zr22": "8 F at 2.07 to 2.14"}, "gap_eV": {"r²SCAN+rVV10": 5.56, "HSE06-D3(BJ)": 7.06}, "dipole_e_Å": 0.02, "positions_Å": "Zr21 5.99 9.62 17.95; Zr22 8.85 8.41 15.14; Zr26 12.36 7.21 17.04; Zr30 7.30 5.73 17.91; F141 6.92 10.15 19.50; F160 11.33 11.30 18.92"}, {"state": "Zr(OiPr)₄", "formula": "ZrC₁₂H₂₈O₄", "bonded_neighbours_Å": {"Zr1": "O24 1.93, O13 1.93, O2 1.94, O35 1.94"}, "bader_charges_e": {"Zr1": 2.62, "O2": -1.26, "O13": -1.26, "O24": -1.26, "O35": -1.26}, "homo_lumo_gap_eV": {"r²SCAN+rVV10": 5.93, "HSE06-D3(BJ)": 6.42}, "positions_Å": "Zr1 9.66 11.12 10.21; O2 9.12 9.62 9.11; C3 8.98 8.50 8.28; C4 9.51 7.27 8.99; C5 9.69 8.75 6.96; H6 7.91 8.36 8.09; H7 9.00 7.13 9.95; H8 10.58 7.38 9.19; H9 9.37 6.37 8.39; H10 10.76 8.88 7.13; H11 9.30 9.65 6.48; H12 9.55 7.90 6.28; O13 10.58 12.43 9.12; C14 11.28 13.49 8.52; C15 10.56 14.80 8.78; C16 12.71 13.51 9.04; H17 11.30 13.30 7.44; H18 10.53 14.99 9.86; H19 11.07 15.63 8.29; H20 9.54 14.75 8.41; H21 13.20 12.55 8.85; H22 13.29 14.29 8.56; H23 12.71 13.68 10.12; O24 10.87 10.52 11.60; C25 11.89 10.03 12.43; C26 13.03 11.04 12.48; C27 12.36 8.67 11.92; H28 11.48 9.91 13.44; H29 13.45 11.17 11.48; H30 12.66 12.00 12.83; H31 13.82 10.70 13.15; H32 11.52 7.98 11.88; H33 13.12 8.25 12.58; H34 12.78 8.77 10.92; O35 8.10 11.94 11.03; C36 7.13 12.68 11.73; C37 7.07 12.21 13.17; C38 7.45 14.16 11.62; H39 6.16 12.49 11.25; H40 6.30 12.74 13.73; H41 8.04 12.38 13.66; H42 6.86 11.14 13.22; H43 8.41 14.37 12.10; H44 6.68 14.76 12.11; H45 7.52 14.46 10.58"}, {"state": "ZrF₄", "formula": "ZrF₄", "bonded_neighbours_Å": {"Zr1": "F5 1.90, F3 1.90, F2 1.90, F4 1.90"}, "bader_charges_e": {"Zr1": 2.75, "F5": -0.69}}]}, "run_times": ["r²SCAN+rVV10 relaxation in our DFT code, with the learned potential PET-MAD choosing the steps, 19 runs (160 to 205 atoms): 61 to 401 s each on 16 vCPUs (AMD EPYC, AMD EPYC 9755, Intel Xeon, Intel Xeon 6975P-C).", "r²SCAN+rVV10 single point in our DFT code, with a search for lower electronic states, 19 runs (160 to 205 atoms): 142 to 552 s each on 16 vCPUs (AMD EPYC, AMD EPYC 9755, Intel Xeon, Intel Xeon 6975P-C, Intel Xeon Platinum 8488C).", "search for low forms with the learned potential PET-MAD and D3(BJ), 11 runs (160 to 205 atoms): 2,349 to 6,049 s each on 16 vCPUs (AMD EPYC, Intel Xeon).", "search for low forms with the learned potential PET-MAD and D3(BJ) (165 atoms): 3,458 s on 32 vCPUs (AMD EPYC).", "rev-vdW-DF2 single point in our DFT code, with a search for lower electronic states, 5 runs (160 to 205 atoms): 96 to 238 s each on 16 vCPUs (AMD EPYC, AMD EPYC 9755).", "RPBE single point in our DFT code, with a search for lower electronic states, 5 runs (160 to 205 atoms): 77 to 189 s each on 16 vCPUs (AMD EPYC, AMD EPYC 9755).", "HSE06-D3(BJ) single point in our DFT code, with a search for lower electronic states, 3 runs (165 to 205 atoms): 23 to 26 s each on one H100.", "ωB97M-V single point in our DFT code, with a search for lower electronic states, 3 runs (165 to 205 atoms): 79 to 93 s each on one H100.", "search for a molecule's low forms with the learned potential OrbMol-v2, 4 runs (2 to 45 atoms): 13 to 160 s each on 8 vCPUs (AMD EPYC, Intel Xeon).", "r²SCAN+rVV10 relaxation of a molecule in our DFT code, with the learned potential OrbMol-v2 choosing the steps, 4 runs (2 to 45 atoms): 12 to 107 s each on 16 vCPUs (AMD EPYC).", "r²SCAN+rVV10 single point of a molecule in our DFT code, with a search for lower electronic states, 3 runs (2 to 12 atoms): 32 to 44 s each on 8 vCPUs (AMD EPYC).", "rev-vdW-DF2 single point of a molecule in our DFT code, with a search for lower electronic states, 3 runs (2 to 12 atoms): 18 to 24 s each on 8 vCPUs (AMD EPYC).", "RPBE single point of a molecule in our DFT code, with a search for lower electronic states, 3 runs (2 to 12 atoms): 9 to 14 s each on 8 vCPUs (AMD EPYC).", "HSE06-D3(BJ) single point of a molecule in our DFT code, with a search for lower electronic states, 2 runs (2 to 12 atoms): 19 to 32 s each on 8 vCPUs (AMD EPYC).", "a run of our DFT code that needed more memory (12 atoms): 41 s on 8 vCPUs (AMD EPYC).", "ωB97M-V single point of a molecule in our DFT code, with a search for lower electronic states, 2 runs (5 to 12 atoms): 14 to 16 s each on one H200.", "ωB97M-V single point of a molecule in our DFT code, with a search for lower electronic states (2 atoms): 66 s on 8 vCPUs (AMD EPYC).", "HSE06-D3(BJ) single point in our DFT code, with a search for lower electronic states, 2 runs (160 atoms): 21 to 22 s each on one H200.", "ωB97M-V single point in our DFT code, with a search for lower electronic states, 2 runs (160 atoms): 59 to 61 s each on one H200.", "r²SCAN+rVV10 single point of a molecule in our DFT code, with a search for lower electronic states (45 atoms): 154 s on 16 vCPUs (Intel Xeon).", "rev-vdW-DF2 single point of a molecule in our DFT code, with a search for lower electronic states (45 atoms): 104 s on 16 vCPUs (Intel Xeon).", "RPBE single point of a molecule in our DFT code, with a search for lower electronic states (45 atoms): 48 s on 16 vCPUs (Intel Xeon).", "HSE06-D3(BJ) single point of a molecule in our DFT code, with a search for lower electronic states (45 atoms): 472 s on 16 vCPUs (Intel Xeon).", "a run of our DFT code that needed more memory (45 atoms): 281 s on 16 vCPUs (Intel Xeon 6975P-C).", "ωB97M-V single point of a molecule in our DFT code, with a search for lower electronic states (45 atoms): 44 s on one H100.", "HSE06-D3(BJ) single point of a molecule in our DFT code, with a search for lower electronic states (5 atoms): 12 s on one H200.", "r²SCAN+rVV10 single point of the bulk crystal in our DFT code, with a search for lower electronic states (30 atoms): 18 s on 16 vCPUs (AMD EPYC).", "rev-vdW-DF2 single point of the bulk crystal in our DFT code, with a search for lower electronic states (30 atoms): 11 s on 16 vCPUs (AMD EPYC).", "RPBE single point of the bulk crystal in our DFT code, with a search for lower electronic states (30 atoms): 10 s on 16 vCPUs (AMD EPYC).", "HSE06-D3(BJ) single point of the bulk crystal in our DFT code, with a search for lower electronic states (30 atoms): 23 s on one H200.", "ωB97M-V single point of the bulk crystal in our DFT code, with a search for lower electronic states (30 atoms): 36 s on one H200."]}